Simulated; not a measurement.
{"formula": "Ba2MnPuO6", "space_group": "Fm-3m", "property": "Bader charges", "method": {"name": "r²SCAN+U (U = 1.7 eV on Mn and 1 eV on Pu), with Bader's analysis of the density", "program": "our DFT code", "known_error": "In our tests on over 100 crystals, our DFT code's and VASP's mean charges of an element differed by 0.01 e in the median, and by about 0.3 e at most, in perchlorates, where our DFT code's match a calculation with all the electrons."}, "notes": ["A Bader charge is not an oxidation state: in a salt it's usually smaller, and in an alloy it also counts how the atoms share the space.", "Our own script averages the atoms' charges, and gives any maximum of the density on a bond between two like atoms of a non-metal or metalloid to those atoms.", "The values leave out spin–orbit coupling.", "The remaining notes are on the crystal's structure and ground state.", "In our tests on oxides, the gap in r²SCAN with a U missed measured ones by 0.5 eV on average, and was about as often too wide as too narrow.", "With spin–orbit coupling a gap in r²SCAN+U is usually too narrow, so it needn't be nearer the real one than the gap without.", "r²SCAN+U can choose the wrong magnetic order, or give one to a crystal that really has none."], "caution": "The crystal's structure or ground state is in some doubt; see the notes after the results.", "structure": {"cell": {"a": 8.284}, "sites": [["Ba", "8c", 0.25, 0.25, 0.25], ["Mn", "4a", 0, 0, 0], ["Pu", "4b", 0.5, 0.5, 0.5], ["O", "24e", 0.234, 0, 0]], "relaxed_in": "r²SCAN+U (U = 1.7 eV on Mn and 1 eV on Pu)", "starting_structure": "a calculated one from the Materials Project"}, "values": {"mean_charges_e": {"Ba": 1.57, "Mn": 1.99, "Pu": 2.38, "O": -1.25}, "mean_basin_volumes_Å3": {"Ba": 21.9, "Mn": 6.9, "Pu": 15.0, "O": 12.7}}, "ground_state": {"method": "r²SCAN+U", "program": "our DFT code", "energy_above_hull_meV_per_atom": 25, "magnetic_order": "antiferromagnetic"}, "notes_on_the_results": {"notes": ["The remaining notes are on the crystal's structure and ground state.", "The ground state's moments on plutonium are the spins alone, without the orbital moments that spin–orbit coupling brings. The real moments on plutonium, and their order, may be quite different, or they may vanish.", "An order of the f orbitals shifts atoms by up to 0.05 Å, which is averaged out in the structure that is given."]}, "run_times": {"this_property": ["Our DFT code, r²SCAN+U single point with Bader charges (20 atoms, 150 k-points, spin-polarised): 95 s on 16 vCPUs (Intel Xeon)."]}}